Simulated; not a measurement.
{"formula": "K2PtPu3O12", "space_group": "P1", "property": "band gap", "method": {"name": "HSE06, without phonons or spin–orbit coupling", "program": "dft", "known_error": "We have no test on such magnets, and in our tests on four magnetic dioxides of actinides HSE06 missed the measured gap by 0.3 eV on average."}, "notes": ["Spin–orbit coupling, which is left out, splits a partly filled f shell, and may change this gap markedly.", "The remaining notes are on the crystal's structure and ground state.", "A partly filled 5f shell has several states in r²SCAN, and a calculation can end in one that is up to 0.1 eV per atom above the lowest, with another gap and another ranking of the magnetic orders. An order of the 5f electrons can distort a crystal far more here than it really does: in our tests it strained a cubic one by 3.5%.", "r²SCAN puts the filled 5f levels of plutonium too high and the empty ones too low, so the real gap may be much wider than r²SCAN's, as it was by 1.5 to 2 eV in our tests of three dioxides.", "r²SCAN can choose the wrong magnetic order, or give one to a crystal that really has none."], "caution": "The crystal's structure or ground state is in some doubt; see the notes after the results.", "structure": {"cell": {"a": 7.526, "b": 7.536, "c": 7.541, "alpha": 63.46, "beta": 63.76, "gamma": 62.96}, "sites": [["K", "1a", 0, 0, 0], ["K", "1a", 0.2584, 0.2476, 0.3042], ["Pt", "1a", 0.7076, 0.6954, 0.4561], ["Pu", "1a", 0.2076, 0.6954, 0.4612], ["Pu", "1a", 0.7055, 0.196, 0.4599], ["Pu", "1a", 0.7064, 0.6907, 0.9567], ["O", "1a", 0.0121, 0.6388, 0.3874], ["O", "1a", 0.0515, 0.6355, 0.7442], ["O", "1a", 0.359, 0.7588, 0.1738], ["O", "1a", 0.4026, 0.7622, 0.5202], ["O", "1a", 0.4149, 0.3504, 0.5174], ["O", "1a", 0.646, 0.0012, 0.3913], ["O", "1a", 0.6519, 0.9783, 0.798], ["O", "1a", 0.6555, 0.6296, 0.7559], ["O", "1a", 0.7617, 0.7562, 0.1554], ["O", "1a", 0.7657, 0.3999, 0.1159], ["O", "1a", 0.7771, 0.3923, 0.5107], ["O", "1a", 0.9985, 0.0414, 0.3874]], "relaxed_in": "r²SCAN", "starting_structure": "a calculated one from the Alexandria database"}, "values": {"band_gap_eV": 2.12, "gap_type": "direct", "valence_top_at": "Γ", "conduction_bottom_at": "Γ", "least_direct_gap_eV": 2.12, "band_gap_with_spin_orbit_eV": null}, "ground_state": {"method": "r²SCAN", "program": "dft", "energy_above_hull_meV_per_atom": 100, "band_gap_eV": 0.84, "band_gap_with_spin_orbit_eV": 0.74, "magnetic_order": "ferrimagnetic", "kind_of_order_is_decided_in_this_method": false}, "notes_on_the_results": {"notes": ["Both edges belong to the majority spin.", "HSE06 with spin–orbit coupling isn't set up here for magnets. The change that the coupling makes in r²SCAN would leave a gap of 2.02 eV, but what it does to this partly filled shell there needn't hold in HSE06.", "The remaining notes are on the crystal's structure and ground state.", "The crystal's relaxation began in space group R-3m with 18 atoms in the primitive cell, and didn't keep that symmetry.", "The ground state's moments on plutonium are the spins alone, without the orbital moments that spin–orbit coupling brings. The real moments on plutonium, and their order, may be quite different, or they may vanish.", "The magnetic order is undecided, since the order that was lowest in rougher runs has no final run on this structure.", "The pattern of the opposed spins is in doubt, since the order that was lowest in rougher runs seems to lack a change of structure by which the ground state gained.", "Against the structure on which the magnetic orders were first compared, the lowest one's relaxation strains the crystal by up to 2.4% and shifts atoms by up to 1.20 Å.", "Its orders lie further apart than couplings of spins could put them, mostly by their fillings of the 5f orbitals, so the order is in doubt."]}, "run_times": {"this_property": ["HSE06 single point with band energies, 2 runs (18 atoms, 3×3×3 k-mesh, bands at 8 k-points, spin-polarised): 20 to 22 min each on 16 vCPUs (Intel Xeon).", "PBEsol+U single point, 2 runs (18 atoms, 12 k-points, spin-polarised): 47 s to 1.8 min each on 4 vCPUs (Intel Xeon).", "PBEsol+U search for the lowest filling of the orbitals (18 atoms, 12 k-points, spin-polarised, light settings): 6.5 min on 4 vCPUs (Intel Xeon).", "Together these used 12 vCPU-hours."]}}